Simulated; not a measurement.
{"formula": "Y6NiIn2", "space_group": "P-62m", "property": "plasma frequency and Fermi velocity", "method": {"name": "r²SCAN", "program": "The DFT code and BoltzTraP2 26.3.1", "known_error": "In our tests on 28 metals, its plasma frequencies missed the measured ones by 13% in the median and were mostly too high, most of all in the magnets Fe and FeSn, at 1.7 and 2.6 times the measured."}, "notes": ["BoltzTraP2 interpolated the bands from 208 irreducible k-points. The sums over the Fermi surface are at 300 K, without spin–orbit coupling. The plasma frequency is Drude's, unscreened. All electrons are taken to have one mean free path λ, which isn't calculated. Correlations that make electrons heavier are left out.", "These are the figures of the magnetic order that is given, and can change much with that order.", "The remaining notes are on the crystal's structure and ground state.", "r²SCAN can give a metal moments that are too large, or that the real one lacks, and can choose the wrong order."], "structure": {"cell": {"a": 8.721, "c": 3.792}, "sites": [["Y", "3f", 0.4032, 0, 0], ["Y", "3g", 0.7629, 0, 0.5], ["Ni", "1a", 0, 0, 0], ["In", "2d", "1/3", "2/3", 0.5]], "relaxed_in": "r²SCAN", "starting_structure": "a calculated one from the Alexandria database"}, "values": {"plasma_frequency_eV": 2.69, "rms_fermi_velocity_1e5_m_per_s": 3.19, "resistivity_times_mean_free_path_1e-16_ohm_m2": 25.1, "lowest_plasma_frequency_eV": 1.53, "highest_plasma_frequency_eV": 4.13, "resistivity_times_mean_free_path_along_best_axis_1e-16_ohm_m2": 11.6, "resistivity_times_mean_free_path_along_worst_axis_1e-16_ohm_m2": 59.9, "spin_polarisation_of_current_percent": 9}, "ground_state": {"method": "r²SCAN", "program": "dft", "energy_above_hull_meV_per_atom": 16, "magnetic_order": "ferromagnetic"}, "notes_on_the_results": {"notes": ["The plasma frequency is 1.53 eV in the ab plane and 4.13 along c, with a root mean square of 2.69.", "The resistivity times λ is 59.9 × 10⁻¹⁶ Ω m² in the ab plane and 11.6 along c, with a harmonic mean of 25.1.", "The mean plasma frequency is 1.99 eV for the majority spin and 1.81 eV for the minority spin, which add in squares. In these sums the two spins have 0.63 and 0.13 states per eV and atom, with root-mean-square velocities of 2.59 and 5.22 × 10⁵ m/s. With one relaxation time, the current's spin polarisation is 9%, in favour of the majority spin."]}, "run_times": {"this_property": ["r²SCAN single point with band energies, 8 runs (9 atoms, 468 k-points, spin-polarised): from 32 s (bands at 42 k-points) to 63 s (bands at 320 k-points) on 16 vCPUs (AMD EPYC), summing to 5.9 min.", "BoltzTraP2, band interpolation and Boltzmann transport, 3 runs (9 atoms, 14 bands): from 4 s (90 irreducible k-points) to 5 s (208 irreducible k-points) on 4 vCPUs (AMD EPYC), summing to 14 s.", "Together these used 95 vCPU-minutes."]}}